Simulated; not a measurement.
{"formula": "Li2NiAl8", "space_group": "P4/mmm", "property": "electric field gradients and quadrupole couplings", "method": {"name": "r²SCAN", "program": "our DFT code", "known_error": "In our tests on 74 crystals, 83 quadrupole couplings of various elements lay typically 10% from the measured ones, and within 25% four times in five, though small ones can be far off."}, "notes": ["The gradients are for atoms at rest. Vzz is the tensor's principal value of largest size. A coupling is the size of eQVzz/h, for the isotope's tabulated quadrupole moment Q (Stone, IAEA, INDC(NDS)-0833, 2021). A site's number counts its element's sites in the structure's order.", "The gradient at Ni is less sure than the known error says. In our repeats of gradients over 0.3 × 10²¹ V/m² that passed our other checks, our DFT code's and VASP's sizes differed by over a quarter at 17 of 48 sites of Ni and 12 of 44 of Ir, against 4% of all others."], "caution": "Some of these results are doubtful; see the notes after them.", "values": {"sites": {"Li": {"Vzz_1e21_V_per_m2": 0.03}, "Ni": {"Vzz_1e21_V_per_m2": 1.14, "asymmetry": 0.0, "isotope": "61Ni", "quadrupole_coupling_size_MHz": 4.46, "highest_NQR_line_MHz": 2.23}, "Al1": {"Vzz_1e21_V_per_m2": 0.83, "asymmetry": 0.69, "Vzz_axis": "along c", "isotope": "27Al", "quadrupole_coupling_size_MHz": 2.96, "highest_NQR_line_MHz": 0.823}, "Al2": {"Vzz_1e21_V_per_m2": -0.48, "asymmetry": 0.0, "Vzz_axis": "along c", "isotope": "27Al", "quadrupole_coupling_size_MHz": 1.71, "highest_NQR_line_MHz": 0.513}, "Al3": {"Vzz_1e21_V_per_m2": 2.46, "asymmetry": 0.79, "Vzz_axis": "at right angles to c", "isotope": "27Al", "quadrupole_coupling_size_MHz": 8.7, "highest_NQR_line_MHz": 2.38}}}, "structure": {"cell": {"a": 4.054, "c": 10.468}, "sites": [["Li", "2g", 0, 0, 0.3104], ["Ni", "1a", 0, 0, 0], ["Al", "2e", 0, 0.5, 0.5], ["Al", "2h", 0.5, 0.5, 0.311], ["Al", "4i", 0, 0.5, 0.1278]], "relaxed_in": "r²SCAN", "starting_structure": "a calculated one from the Alexandria database"}, "ground_state": {"method": "r²SCAN", "program": "our DFT code", "energy_above_hull_meV_per_atom": 10, "magnetic_order": "none"}, "notes_on_the_results": {"notes": ["By Löwdin's projections, Al1's p orbital along the axis of Vzz holds 0.72 electrons, and the two across it 0.74 each on average; Al2's p orbital along the axis of Vzz holds 0.75 electrons, and the two across it 0.81 each on average; Al3's p orbital along the axis of Vzz holds 0.63 electrons, and the two across it 0.81 each on average. These counts move charge from anions to cations, so they compare only between sites with like neighbours, and to about 0.03 electron. In our tests an imbalance of under 0.2 electron followed the gradient poorly.", "At Li and Ni, a coarser mesh of k-points may change the gradient by up to a quarter, or by 0.04 × 10²¹ V/m² where it is small.", "At Li the asymmetry comes out as 0.00, and 7Li's coupling and highest NQR line as 0.028 and 0.014 MHz. Only Vzz is given as a value, and it shows only that the gradient is near zero, since in a metal so small a one may be mostly the k-mesh's noise."]}, "run_times": {"this_property": ["Our DFT code, r²SCAN single point with electric field gradients (11 atoms, 1,024 k-points): 6 s on 16 vCPUs (Intel Xeon).", "Our DFT code, r²SCAN single point with electric field gradients (11 atoms, 486 k-points): 10 s on 4 vCPUs (Intel Xeon).", "Our DFT code, r²SCAN single point (11 atoms, 486 k-points): 12 s on 4 vCPUs (Intel Xeon).", "Together these used 3.1 vCPU-minutes."]}}